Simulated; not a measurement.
{"material": "amorphous Al₀.₈Ca₀.₂O₁.₄ on monolayer WSe₂", "family": "amorphous insulators on monolayer channels", "design": {"channel": "WSe2", "host": "Al", "guest": "Ca", "share": 0.2, "nitrogen": 0}, "what": "one cell of amorphous Al₀.₈Ca₀.₂O₁.₄", "formula": "Al40Ca10O70", "method": "Quenched from the melt with the learned potential PET-MAD, which also gave the vibrations, and relaxed with its cell in r²SCAN (our DFT code). The gap with vibrations is from one snapshot, so its difference from the gap at rest is noisy. A gap is at Γ. It passes over one filled level for every 20 anions, and up to as many empty ones that are spread over fewer than ten atoms. Our DFT code is version 0.2.0, and VASP is version 6.6.1, in our patched build r10. PET-MAD gives forces in two ways, as the gradient of its energy and by a quicker direct prediction, which needn't agree with it. This cell was quenched with the gradient, and the glasses in the method's own check against measurements with the direct forces. The optical permittivity is from r²SCAN in VASP.", "check_against_measurements": {"summary": "This method failed its check, against 20 barriers for holes by photoemission on MoS₂ and WS₂ of one or more layers. A change of insulator was 1.31 eV off (root mean square), where 0.5 was allowed and predicting no change gives 1.28. The values were 1.0 eV off, and the worst, one each of TiO₂ and ZnO, 2.5 eV. Three changes of channel on silica were 0.95 eV off, against 0.57. Six conduction edges by internal photoemission were from 0.4 eV too low to 1.4 eV too high. These figures are from before hydrogen was tethered to the anions in the melt. The channel's gap, which the barrier for electrons subtracts, is unchecked, as are the density, the permittivity and the bonds.", "properties": {}}, "caveats": ["By our own rule, a cell is partly crystallised if its cations' strongest Bragg peak is over half a perfect crystal's. Glassy ones have 0.15 to 0.4 of it, and some lie between.", "The hybrid's gaps of these glasses can miss those of real films by about 2 eV either way. Silica's is 9.9 eV against a measured 8.9 (Afanas'ev and Stesmans, 2000)."], "quench_ps": 13.8, "partly_crystallised": false, "density_g_cm3": 2.786, "optical_permittivity_zz": 2.647, "gap_ev": {"r2scan": 4.277, "hse06": 5.344, "dielectric_dependent_pbe0": 7.338, "dielectric_dependent_pbe0_with_vibrations": 7.084}, "cations": {"Al": {"anions_around": 4.25, "median_bond_angstrom": 1.776}, "Ca": {"anions_around": 5.7, "median_bond_angstrom": 2.427}}, "largest_force_left_ev_angstrom": 0.018, "structure_from_learned_potential": {"lattice_angstrom": [[11.592, 0.0, 0.0], [0.0, 11.592, 0.0], [0.0, 0.0, 11.592]], "sites_fractional": [["O", 0.9546, 0.5531, 0.9954], ["O", 0.8448, 0.8454, 0.4107], ["O", 0.5147, 0.25, 0.7647], ["O", 0.7656, 0.1564, 0.8037], ["Al", 0.812, 0.2947, 0.78], ["O", 0.6535, 0.2272, 0.1331], ["Al", 0.4095, 0.9485, 0.5465], ["O", 0.4201, 0.6934, 0.5915], ["Al", 0.5697, 0.3387, 0.6558], ["O", 0.2899, 0.6788, 0.0718], ["O", 0.467, 0.532, 0.426], ["O", 0.1387, 0.1207, 0.5262], ["Al", 0.51, 0.5764, 0.5672], ["O", 0.6808, 0.6584, 0.3057], ["Al", 0.0312, 0.8755, 0.8802], ["O", 0.4339, 0.2202, 0.0615], ["Al", 0.7035, 0.4852, 0.8417], ["Al", 0.9039, 0.9344, 0.3002], ["Al", 0.8002, 0.7591, 0.7886], ["Al", 0.0787, 0.1999, 0.0051], ["Ca", 0.7311, 0.9243, 0.5464], ["Ca", 0.1809, 0.3732, 0.2777], ["Al", 0.472, 0.3663, 0.3957], ["Al", 0.0422, 0.2115, 0.4558], ["O", 0.0789, 0.3517, 0.5143], ["Al", 0.1838, 0.8714, 0.6436], ["Ca", 0.8465, 0.1475, 0.1107], ["O", 0.0935, 0.8119, 0.0044], ["Al", 0.7922, 0.0178, 0.8565], ["O", 0.8292, 0.0608, 0.2803], ["O", 0.5466, 0.2966, 0.5135], ["Al", 0.5248, 0.138, 0.4567], ["O", 0.533, 0.766, 0.0459], ["O", 0.5847, 0.5455, 0.9034], ["Ca", 0.0237, 0.6788, 0.1547], ["O", 0.5506, 0.9006, 0.598], ["Al", 0.5852, 0.6948, 0.9222], ["Al", 0.4481, 0.1208, 0.7285], ["O", 0.3249, 0.5869, 0.7699], ["O", 0.7322, 0.9099, 0.7609], ["O", 0.3081, 0.1111, 0.784], ["O", 0.1444, 0.9289, 0.786], ["Al", 0.5546, 0.5748, 0.3031], ["Al", 0.9871, 0.4216, 0.6249], ["O", 0.9257, 0.6367, 0.3292], ["O", 0.585, 0.4256, 0.2838], ["O", 0.0546, 0.9697, 0.3258], ["O", 0.7941, 0.3815, 0.9112], ["O", 0.309, 0.4268, 0.1365], ["O", 0.0376, 0.5219, 0.7292], ["O", 0.4378, 0.1009, 0.5824], ["Al", 0.4162, 0.7492, 0.1347], ["Ca", 0.2842, 0.664, 0.4493], ["O", 0.0475, 0.9136, 0.573], ["O", 0.3693, 0.8288, 0.2492], ["O", 0.4872, 0.2224, 0.3236], ["O", 0.4688, 0.0377, 0.1634], ["O", 0.2192, 0.2207, 0.0658], ["O", 0.4813, 0.4619, 0.6681], ["Ca", 0.8108, 0.4867, 0.377], ["Al", 0.3853, 0.7352, 0.7382], ["Al", 0.8123, 0.732, 0.3102], ["Ca", 0.9768, 0.7314, 0.5288], ["O", 0.7782, 0.2939, 0.334], ["Al", 0.3254, 0.0931, 0.0867], ["O", 0.8902, 0.5152, 0.5534], ["Al", 0.3643, 0.4422, 0.7628], ["O", 0.1889, 0.5783, 0.2736], ["O", 0.1065, 0.2066, 0.8557], ["O", 0.8621, 0.825, 0.1949], ["O", 0.6577, 0.5664, 0.5499], ["O", 0.7963, 0.4372, 0.152], ["O", 0.6713, 0.0964, 0.4625], ["O", 0.2597, 0.0547, 0.2263], ["Ca", 0.5977, 0.1646, 0.9322], ["O", 0.8085, 0.7419, 0.6308], ["Al", 0.2314, 0.3824, 0.5429], ["Al", 0.8856, 0.4225, 0.0312], ["Al", 0.6977, 0.3457, 0.2168], ["Al", 0.109, 0.0837, 0.2296], ["O", 0.7258, 0.7531, 0.9232], ["O", 0.1608, 0.7248, 0.6315], ["O", 0.3172, 0.7986, 0.8667], ["Al", 0.5199, 0.1782, 0.1843], ["Al", 0.2413, 0.2442, 0.8044], ["O", 0.9487, 0.7545, 0.8263], ["Al", 0.9925, 0.6061, 0.8574], ["O", 0.2708, 0.3366, 0.6841], ["Al", 0.385, 0.9723, 0.2756], ["O", 0.9082, 0.1571, 0.4931], ["O", 0.9384, 0.9921, 0.8582], ["O", 0.733, 0.0291, 0.9945], ["Al", 0.3267, 0.3243, 0.0339], ["Al", 0.2141, 0.7333, 0.9526], ["O", 0.9716, 0.2992, 0.0442], ["Al", 0.1777, 0.5959, 0.7105], ["O", 0.2995, 0.9964, 0.9823], ["O", 0.2567, 0.906, 0.493], ["Ca", 0.0184, 0.1012, 0.7022], ["O", 0.3217, 0.3557, 0.8869], ["O", 0.1416, 0.6352, 0.8652], ["Ca", 0.7008, 0.863, 0.0795], ["O", 0.4543, 0.0004, 0.404], ["Al", 0.2935, 0.9555, 0.8394], ["O", 0.0788, 0.2113, 0.3084], ["O", 0.3399, 0.8949, 0.6869], ["O", 0.2152, 0.527, 0.5723], ["Al", 0.1266, 0.9839, 0.4648], ["O", 0.7006, 0.3848, 0.7188], ["Al", 0.576, 0.8976, 0.7461], ["Al", 0.7924, 0.1575, 0.3967], ["O", 0.798, 0.5878, 0.78], ["O", 0.9356, 0.3025, 0.7001], ["O", 0.5299, 0.7595, 0.7936], ["Al", 0.301, 0.5688, 0.1761], ["O", 0.5197, 0.0185, 0.8157], ["O", 0.3159, 0.3569, 0.4205], ["O", 0.0356, 0.0845, 0.098], ["O", 0.4428, 0.6164, 0.2121], ["Al", 0.7807, 0.5916, 0.6262]]}, "structure_after_r2scan": {"lattice_angstrom": [[11.615, -0.053, 0.003], [-0.053, 11.639, -0.091], [0.003, -0.091, 11.461]], "sites_fractional": [["O", 0.9543, 0.554, 0.9961], ["O", 0.8441, 0.8469, 0.4103], ["O", 0.5179, 0.249, 0.7674], ["O", 0.7702, 0.1557, 0.8009], ["Al", 0.8124, 0.295, 0.7779], ["O", 0.6537, 0.2262, 0.1317], ["Al", 0.4109, 0.9479, 0.5459], ["O", 0.4197, 0.6908, 0.5929], ["Al", 0.5685, 0.3396, 0.6586], ["O", 0.2904, 0.6764, 0.0716], ["O", 0.4672, 0.5273, 0.4274], ["O", 0.1365, 0.1224, 0.5252], ["Al", 0.5087, 0.5741, 0.5704], ["O", 0.6817, 0.6548, 0.3068], ["Al", 0.0325, 0.8776, 0.8823], ["O", 0.4338, 0.2201, 0.061], ["Al", 0.7078, 0.4859, 0.8446], ["Al", 0.9029, 0.9345, 0.2992], ["Al", 0.8017, 0.7625, 0.7893], ["Al", 0.08, 0.1998, 0.0036], ["Ca", 0.731, 0.9264, 0.5467], ["Ca", 0.1785, 0.3715, 0.2736], ["Al", 0.4706, 0.3639, 0.3955], ["Al", 0.0396, 0.2105, 0.4545], ["O", 0.0766, 0.3523, 0.5099], ["Al", 0.1846, 0.8704, 0.6416], ["Ca", 0.8492, 0.1515, 0.1133], ["O", 0.0946, 0.8144, 0.0071], ["Al", 0.7943, 0.0189, 0.8564], ["O", 0.8267, 0.0586, 0.2791], ["O", 0.5441, 0.296, 0.5149], ["Al", 0.5244, 0.1382, 0.4577], ["O", 0.534, 0.7666, 0.0496], ["O", 0.5911, 0.5477, 0.9083], ["Ca", 0.023, 0.682, 0.1524], ["O", 0.5507, 0.8996, 0.5975], ["Al", 0.5879, 0.6966, 0.9246], ["Al", 0.4504, 0.1199, 0.7314], ["O", 0.3224, 0.5876, 0.7725], ["O", 0.7328, 0.9106, 0.7602], ["O", 0.3102, 0.1101, 0.7854], ["O", 0.145, 0.9275, 0.7855], ["Al", 0.5546, 0.5719, 0.3043], ["Al", 0.9856, 0.4225, 0.6216], ["O", 0.9267, 0.6411, 0.3287], ["O", 0.5845, 0.4235, 0.2819], ["O", 0.0536, 0.9699, 0.3236], ["O", 0.7954, 0.3804, 0.9127], ["O", 0.3114, 0.4269, 0.1374], ["O", 0.0363, 0.5234, 0.7266], ["O", 0.4384, 0.0996, 0.5838], ["Al", 0.4159, 0.7484, 0.1366], ["Ca", 0.2825, 0.6593, 0.4515], ["O", 0.0486, 0.9132, 0.5718], ["O", 0.3639, 0.8309, 0.248], ["O", 0.4872, 0.2202, 0.3236], ["O", 0.4671, 0.0375, 0.1607], ["O", 0.2197, 0.2217, 0.0662], ["O", 0.4789, 0.4606, 0.6717], ["Ca", 0.8147, 0.4881, 0.3714], ["Al", 0.3854, 0.7348, 0.7403], ["Al", 0.8113, 0.7322, 0.3084], ["Ca", 0.9757, 0.7323, 0.5259], ["O", 0.7779, 0.2919, 0.335], ["Al", 0.3256, 0.0948, 0.0864], ["O", 0.8894, 0.5152, 0.5506], ["Al", 0.3579, 0.4429, 0.7613], ["O", 0.188, 0.5765, 0.2752], ["O", 0.1065, 0.2044, 0.8526], ["O", 0.8604, 0.8246, 0.1924], ["O", 0.6558, 0.5655, 0.5562], ["O", 0.8012, 0.4341, 0.1562], ["O", 0.6701, 0.0967, 0.4641], ["O", 0.2593, 0.0576, 0.2272], ["Ca", 0.6034, 0.1686, 0.9321], ["O", 0.8095, 0.7408, 0.6312], ["Al", 0.2297, 0.3798, 0.54], ["Al", 0.8889, 0.4222, 0.0323], ["Al", 0.6981, 0.3443, 0.2173], ["Al", 0.1086, 0.0828, 0.2271], ["O", 0.7266, 0.7585, 0.9243], ["O", 0.1613, 0.7235, 0.6268], ["O", 0.3171, 0.7994, 0.8685], ["Al", 0.5203, 0.177, 0.1828], ["Al", 0.2414, 0.2415, 0.8016], ["O", 0.9492, 0.757, 0.8275], ["Al", 0.9882, 0.6078, 0.8555], ["O", 0.2687, 0.3331, 0.6813], ["Al", 0.3826, 0.9736, 0.2741], ["O", 0.9074, 0.1524, 0.4934], ["O", 0.9396, 0.9922, 0.8574], ["O", 0.7353, 0.0332, 0.9952], ["Al", 0.3285, 0.3241, 0.0335], ["Al", 0.2136, 0.7345, 0.9544], ["O", 0.9757, 0.3009, 0.0446], ["Al", 0.176, 0.5973, 0.7104], ["O", 0.2943, 0.9969, 0.9832], ["O", 0.257, 0.9093, 0.4929], ["Ca", 0.0131, 0.1011, 0.6992], ["O", 0.3204, 0.3552, 0.8857], ["O", 0.1378, 0.6388, 0.8648], ["Ca", 0.6983, 0.8709, 0.083], ["O", 0.4561, 0.9996, 0.4023], ["Al", 0.2925, 0.9549, 0.8394], ["O", 0.0751, 0.2103, 0.3056], ["O", 0.3409, 0.8937, 0.6873], ["O", 0.2175, 0.5233, 0.5743], ["Al", 0.1272, 0.9847, 0.464], ["O", 0.7011, 0.385, 0.7198], ["Al", 0.5767, 0.8969, 0.747], ["Al", 0.7907, 0.1564, 0.3975], ["O", 0.8041, 0.5875, 0.7831], ["O", 0.9351, 0.3042, 0.6967], ["O", 0.5304, 0.7598, 0.7957], ["Al", 0.3008, 0.5684, 0.1773], ["O", 0.5227, 0.019, 0.8172], ["O", 0.3143, 0.3539, 0.4167], ["O", 0.0355, 0.0846, 0.0944], ["O", 0.4418, 0.6183, 0.2165], ["Al", 0.7818, 0.591, 0.6273]]}, "run_times": ["r²SCAN and HSE06 on the channel in our DFT code, 2 runs (3 to 12 atoms): 24 to 45 s each on 16 vCPUs (AMD EPYC, Intel Xeon).", "melt and quench of the film with PET-MAD, 16 runs (156 atoms): 1,001 to 3,223 s each on 4 vCPUs (AMD EPYC, Intel Xeon).", "relaxation of the sheet on the film with PET-MAD and D3, 16 runs (192 atoms): 408 to 915 s each on 4 vCPUs (AMD EPYC, Intel Xeon).", "r²SCAN+rVV10 relaxation of the stack in our DFT code, 16 runs (192 atoms): 63 to 142 s each on 16 vCPUs (AMD EPYC, Intel Xeon).", "melt, quench and vibrations of the glass with PET-MAD, on its energy's gradient, 6 runs (120 atoms): 3,834 to 4,713 s each on 4 vCPUs (AMD EPYC, Intel Xeon).", "r²SCAN relaxation of the glass in our DFT code, 6 runs (120 atoms): 92 to 249 s each on 16 vCPUs (AMD EPYC, Intel Xeon).", "levels of the glass in our DFT code, once with HSE06 and twice with dielectric-dependent PBE0, 6 runs (120 atoms): 157 to 395 s each on 16 vCPUs (AMD EPYC, Intel Xeon)."]}